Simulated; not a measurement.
{"formula": "NiCo5O12", "space_group": "P-1", "property": "lattice thermal conductivity", "of": {"temperature_K": 300}, "method": {"name": "the phonons' Boltzmann equation with three-phonon, four-phonon and isotope scattering but none by spins, and wave-like tunnelling between branches, on forces from r²SCAN+U+rVV10", "program": "The DFT code, phono3py 4.13 and FourPhonon 1.3, with our own scripts for the force constants", "known_error": "In our test of r²SCAN+rVV10 near 300 K on 14 crystals of layers or chains, and none of molecules, it was typically a factor of 1.4 from the measured value, and mostly too high. None of those was a metal or a magnet, or held hydrogen."}, "notes": ["The conductivity is a mean over directions, for the perfect lattice as it is at 0 K, whether or not that survives to this temperature.", "The force constants were fitted to the forces in 70 randomly displaced supercells, with Born charges found by perturbation theory with PBEsol+U, on the crystal as relaxed in that, with a U of 3.32 eV on Co and 6.2 eV on Ni.", "The forces are those of the antiferromagnetic state that was calculated, at 0 K. Heat that the spins carry is left out, and so is their scattering of phonons. That scattering would lower the lattice's part, above all where the spins are disordered. In our test at 300 K, MnF₂, MnO and MnTe, and NiO and Fe₂O₃ with a U, came out at 0.7 to 1.4 times their measured conductivities, but Cr₂O₃ at 3.4 times.", "The strongest bonds set the cubic forces' share, which says little of a loosely held atom.", "The carriers' medians are weighted by the heat that each mode carries, and that of the free path needn't be the product of the other two. These medians follow whichever modes still carry the heat, so more scattering can raise them.", "Branches are counted from the lowest at each wavevector.", "The phonons' mesh has 405 wavevectors, and a listed mode's share of the heat is that of all its equivalent wavevectors together. The modes nearest Γ also stand for the longer waves that the mesh misses, so their shares, and those of the lowest frequencies, depend on the mesh.", "Tunnelling between branches is in the conductivity, and is left out of the shares of the heat and of the medians.", "The grains' walls are taken to scatter every phonon.", "This cell is nearly made up of copies of a smaller one, whose branches it folds together, so tunnelling's share isn't settled. In our test, on structures that a learned potential relaxed and with its forces, practically pure MgO, Si and AlN in cells of 16 to 64 atoms got 11 to 25% less conductivity than in their own cells, and up to 22% of it counted as tunnelling, against under 1%.", "The crystal is taken as perfectly ordered, and any mixing of its elements on one kind of site, as in a solid solution, would usually lower the conductivity, and greatly if their masses differ widely.", "An element's sites are numbered in the order in which the structure lists them.", "The heat capacity and the diffusivity too are the vibrations' alone.", "Wavevectors q are in the reciprocal axes of the conventional cell.", "The remaining notes are on the crystal's structure and ground state.", "The crystal's structure is within 0.1 Å of space group C2/m.", "In our tests on oxides, the gap in r²SCAN with a U missed measured ones by 0.5 eV on average, and was about as often too wide as too narrow.", "r²SCAN+U+rVV10 can choose the wrong magnetic order, or give one to a crystal that really has none.", "With a U, an order of the d orbitals can distort a crystal far more than it really does."], "caution": "Some of these results are doubtful; see the notes after them.", "structure": {"cell": {"a": 4.837, "b": 4.837, "c": 8.832, "alpha": 79.57, "beta": 84.75, "gamma": 60.48}, "sites": [["Ni", "1a", 0, 0, 0], ["Co", "1g", 0, 0.5, 0.5], ["Co", "2i", 0.3335, 0.3335, 0], ["Co", "2i", 0.3333, 0.8334, 0.5], ["O", "2i", 0.0002, 0.8689, 0.3927], ["O", "2i", 0.0005, 0.7025, 0.8932], ["O", "2i", 0.3302, 0.6339, 0.1076], ["O", "2i", 0.3331, 0.0351, 0.8932], ["O", "2i", 0.333, 0.4645, 0.6074], ["O", "2i", 0.3336, 0.2022, 0.3926]], "relaxed_in": "r²SCAN+U+rVV10 (U = 2.4 eV on Ni and 2.3 eV on Co)", "starting_structure": "a calculated one from the Materials Project"}, "values": {"conductivity_W_per_m_K": 140, "conductivity_by_axis_W_per_m_K": null, "principal_conductivities_W_per_m_K": null, "isotopically_pure_conductivity_W_per_m_K": 140, "conductivity_in_100_nm_grains_W_per_m_K": 61, "frequency_below_which_heat_is_carried_in_100_nm_grains_cm-1": {"50%": 191, "90%": 353}, "percent_of_heat_by_the_lowest_three_branches_in_100_nm_grains": 23, "lattice_thermal_diffusivity_mm2_per_s": 48, "isochoric_heat_capacity_MJ_per_m3_K": 2.82, "heat_carriers": {"median_free_path_nm": 110, "median_speed_km_per_s": 5.2, "median_lifetime_ps": 19, "percent_of_heat_capacity_that_carries_half_the_heat": 5.3}, "frequency_below_which_heat_is_carried_cm-1": {"50%": 147, "90%": 313}, "percent_of_heat_by_frequency_cm-1": {"0 to 100": 32, "100 to 150": 22, "150 to 200": 16, "200 to 250": 11, "250 to 300": 9, "300 to 350": 5, "350 to 400": 3, "over 400": 3}, "percent_of_heat_by_branch": {"1": 6, "2": 9, "3": 11, "4": 13, "5": 16, "6": 12, "7 to 54": 33}, "modes_that_carry_the_most_heat": [{"branch": 4, "at": "q = (0, 1/9, 0)", "equivalent_wavevectors": 2, "frequency_cm-1": 74, "speed_km_per_s": 8.4, "lifetime_ps": 89, "percent_of_heat": 1.2}, {"branch": 4, "at": "q = (1/9, 0, 0)", "equivalent_wavevectors": 2, "frequency_cm-1": 74, "speed_km_per_s": 8.3, "lifetime_ps": 88, "percent_of_heat": 1.2}, {"branch": 5, "at": "q = (0, 1/9, 1/5)", "equivalent_wavevectors": 2, "frequency_cm-1": 75, "speed_km_per_s": 8.2, "lifetime_ps": 85, "percent_of_heat": 1.0}, {"branch": 5, "at": "q = (1/9, 0, −1/5)", "equivalent_wavevectors": 2, "frequency_cm-1": 76, "speed_km_per_s": 8.2, "lifetime_ps": 80, "percent_of_heat": 0.9}, {"branch": 5, "at": "q = (1/9, 0, 1/5)", "equivalent_wavevectors": 2, "frequency_cm-1": 75, "speed_km_per_s": 8.1, "lifetime_ps": 74, "percent_of_heat": 0.8}, {"branch": 4, "at": "q = (1/9, 1/9, 0)", "equivalent_wavevectors": 2, "frequency_cm-1": 71, "speed_km_per_s": 7.6, "lifetime_ps": 68, "percent_of_heat": 0.8}, {"branch": 5, "at": "q = (0, 1/9, −1/5)", "equivalent_wavevectors": 2, "frequency_cm-1": 76, "speed_km_per_s": 8.1, "lifetime_ps": 73, "percent_of_heat": 0.7}, {"branch": 4, "at": "q = (1/9, 1/9, 1/5)", "equivalent_wavevectors": 2, "frequency_cm-1": 71, "speed_km_per_s": 7.5, "lifetime_ps": 65, "percent_of_heat": 0.7}], "heat_capacity_weighted_anharmonic_linewidth_percent_of_frequency": 0.27, "cubic_forces_at_classical_thermal_displacements_percent_of_harmonic": 12, "four_phonon_percent_of_heat_carrying_phonons_scattering": 5, "tunnelling_percent_of_conductivity": null}, "ground_state": {"method": "r²SCAN+U+rVV10", "program": "dft", "energy_above_hull_meV_per_atom": 193, "magnetic_order": "antiferromagnetic"}, "notes_on_the_results": {"notes": ["The direction of the lowest principal value lies along the normal to a and b.", "The values by direction aren't settled, since the mesh of phonons is too coarse for them.", "The conductivity would be 8% higher without four-phonon scattering, and 20% lower in the relaxation-time approximation.", "Our own correction for the longest sound waves, which phono3py's mesh samples poorly, gives 5% of the conductivity.", "By the fitted force constants, the lowest optical mode at Γ is 37 cm⁻¹, moving the atoms mostly along b, with 55% of its kinetic energy on Co (22% on Co3 and 22% on Co2), 34% on O and 11% on Ni; and the lowest mode of the waves that double the cell, at q = (0, 0, 1/2), is 24 cm⁻¹, moving the atoms mostly along a, with 65% of its kinetic energy on Co (43% on Co3 and 22% on Co1) and 35% on O (12% on O5 and 12% on O1). Under 40 cm⁻¹ the fit can be off by tens of cm⁻¹, and can hide a weak instability. A mode can be low because its atoms are heavy, so these shares needn't show which atom is held most loosely.", "A separate calculation of its harmonic spectrum, by frozen waves, found no imaginary mode at its own wavevectors.", "The remaining notes are on the crystal's structure and ground state.", "The crystal's relaxation began in space group C2/m with 18 atoms in the primitive cell, and didn't keep that symmetry."]}, "run_times": {"this_property": ["Drawing of randomly displaced supercells: 5 s on 4 vCPUs (Intel Xeon).", "r²SCAN+U+rVV10 single point, 42 runs (spin-polarised): from 55 s (108 atoms, 2×2×2 k-mesh) to 6.8 min (180 atoms, 9 k-points) on 16 vCPUs, summing to 1.8 h.", "r²SCAN+U+rVV10 single point, 16 runs (spin-polarised): from 6 s (108 atoms, 2×2×2 k-mesh) to 13 s (180 atoms, 9 k-points) on one H100 GPU, summing to 2.2 min.", "r²SCAN+U+rVV10 single point, 16 runs (144 atoms, 4 k-points, spin-polarised): 4.0 to 12 min each on 4 vCPUs, summing to 1.9 h.", "PBEsol+U single point, 3 runs (36 atoms, spin-polarised): from 43 s (36 k-points) to 2.2 min (128 k-points) on 4 vCPUs (Intel Xeon), summing to 4.0 min.", "PBEsol+U search for the lowest filling of the orbitals (36 atoms, 12 k-points, spin-polarised, light settings): 2.8 min on 16 vCPUs (AMD EPYC).", "PBEsol+U relaxation, 2 runs (36 atoms, 54 k-points, spin-polarised): 4 s (2 steps) and 8 s (10 steps) on one H100 GPU.", "PBEsol+U relaxation (36 atoms, 96 k-points, spin-polarised, 2 steps): 50 s on 16 vCPUs (Intel Xeon).", "PBEsol+U single point with band energies, 2 runs (36 atoms, 96 k-points, spin-polarised): 57 s (bands at 46 k-points) and 1.7 min (bands at 216 k-points) on 16 vCPUs (AMD EPYC).", "PBEsol+U single point with band energies (36 atoms, 96 k-points, bands at 15 k-points, spin-polarised): 4 s on one H100 GPU.", "PBEsol+U DFPT permittivity and Born charges with their ground state (36 atoms, 72 k-points, further k-points of its own for the field's response, spin-polarised): 34 min on 16 vCPUs (Intel Xeon Platinum 8375C).", "phono3py and FourPhonon, phonon Boltzmann transport with three-phonon scattering and randomly sampled four-phonon processes, after a fit of force constants to given forces (18 atoms, 405 three-phonon q-points): 17 min on 16 vCPUs (AMD EPYC).", "Together these used 52 vCPU-hours and 2.5 min of an H100."]}}